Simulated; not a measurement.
{"formula": "PbS", "space_group": "Pnma", "property": "Seebeck coefficient against doping and temperature", "of": {"carriers": "holes"}, "method": {"name": "Boltzmann equation at a constant relaxation time, on r²SCAN's bands with spin–orbit coupling and without rVV10", "program": "The DFT code and BoltzTraP2 26.3.1", "known_error": "In our only tests with gaps over 1 eV in r²SCAN, on three oxides and TiCoSb, whose gaps reach 2.2 eV, it fell short of all 14 measured coefficients, typically by a third. Our checks add no k-points between the lines that a note describes, so a value can occasionally be off by several times what they show, above all where many bands cross near an edge, as in a supercell."}, "notes": ["Each mass is that of one parabolic band with as many holes and the same conductivity or Seebeck coefficient. Those are of the holes alone, and count the undoped crystal's own among them.", "The values without an axis are for grains of all orientations side by side.", "While one sign of carrier conducts, the coefficient depends on how the relaxation time changes with energy, and not on its length. The second set of values has scattering in proportion to the density of states, which in doped crystals missed measurements by more, nearly always falling short, and sometimes had the wrong sign.", "Doping only moves the Fermi level in the static crystal's bands, which is crude at 10²¹ per cm³. Phonon drag and polarons are left out, and whether the crystal can be so doped or so heated isn't calculated.", "The remaining notes are on the crystal's structure and ground state.", "Without spin–orbit coupling, the gap in r²SCAN+rVV10 of a compound of Pb, Bi or Po can be far wider than the real one, as it is in PbTe and Bi₂Te₃.", "With spin–orbit coupling a gap in r²SCAN+rVV10 is usually too narrow, so it needn't be nearer the real one than the gap without."], "caution": "Some of these results are doubtful; see the notes after them.", "values": {"net_doping_per_cm3": [1e+18, 1e+19, 1e+20, 1e+21], "seebeck_coefficient_microvolt_per_K": {"300 K": [456, 264, 118, 58], "600 K": [590, 395, 219, 108], "900 K": [643, 489, 301, 156]}, "seebeck_coefficient_with_scattering_by_density_of_states_microvolt_per_K": {"300 K": [387, 196, 50, -27], "600 K": [489, 293, 114, -7], "900 K": [516, 367, 178, 31]}, "seebeck_coefficient_by_axis_microvolt_per_K": {"a": {"300 K": [448, 257, 116, 92], "600 K": [604, 409, 241, 151], "900 K": [541, 522, 338, 189]}, "b": {"300 K": [460, 268, 119, 52], "600 K": [590, 394, 216, 100], "900 K": [653, 484, 296, 149]}, "c": {"300 K": [452, 261, 116, 57], "600 K": [587, 392, 217, 106], "900 K": [659, 487, 299, 154]}}, "conductivity_over_relaxation_time_1e18_per_ohm_m_s": {"300 K": [0.076, 0.75, 6.8, 44], "600 K": [0.062, 0.62, 5.7, 39], "900 K": [0.049, 0.47, 4.4, 33]}, "conductivity_over_relaxation_time_by_axis_1e18_per_ohm_m_s": {"a": {"300 K": [0.021, 0.2, 1.7, 13], "600 K": [0.017, 0.17, 1.6, 13], "900 K": [0.016, 0.14, 1.4, 12]}, "b": {"300 K": [0.11, 1.1, 10, 65], "600 K": [0.092, 0.91, 8.5, 55], "900 K": [0.07, 0.67, 6.4, 47]}, "c": {"300 K": [0.099, 0.97, 8.5, 54], "600 K": [0.079, 0.78, 7.2, 47], "900 K": [0.06, 0.58, 5.5, 41]}}, "undoped_seebeck_coefficient_microvolt_per_K": {"600 K": -69, "900 K": -115}, "undoped_seebeck_coefficient_with_scattering_by_density_of_states_microvolt_per_K": {"600 K": -192, "900 K": -189}, "undoped_seebeck_coefficient_by_axis_microvolt_per_K": {"a": {"600 K": -749, "900 K": -621}, "b": {"600 K": 116, "900 K": 82}, "c": {"600 K": 170, "900 K": 132}}, "undoped_conductivity_over_relaxation_time_1e18_per_ohm_m_s": {"600 K": 0.00023, "900 K": 0.015}, "undoped_conductivity_over_relaxation_time_by_axis_1e18_per_ohm_m_s": {"a": {"600 K": 0.00016, "900 K": 0.014}, "b": {"600 K": 0.00029, "900 K": 0.018}, "c": {"600 K": 0.00024, "900 K": 0.015}}, "undoped_carriers_of_each_sign_per_cm3": {"600 K": 1700000000000000.0, "900 K": 1.4e+17}, "fermi_level_below_the_valence_band_top_eV": {"300 K": [-0.07, 0.0, 0.09, 0.27], "600 K": [-0.21, -0.09, 0.05, 0.23], "900 K": [-0.39, -0.21, -0.03, 0.19]}, "conductivity_mass_in_electron_masses": {"300 K": [0.37, 0.37, 0.41, 0.64], "600 K": [0.45, 0.46, 0.49, 0.73], "900 K": [0.6, 0.61, 0.64, 0.84]}, "seebeck_mass_in_electron_masses": {"300 K": [0.74, 0.76, 0.95, 2.0], "600 K": [1.1, 1.1, 1.2, 2.0], "900 K": [1.5, 1.5, 1.6, 2.2]}, "highest_power_factor_over_relaxation_time_1e10_W_per_m_K2_s": {"300 K": 15, "600 K": 45, "900 K": 81}, "doping_at_that_power_factor_per_cm3": {"300 K": 1e+21, "600 K": 1e+21, "900 K": 1e+21}, "seebeck_coefficient_at_that_power_factor_microvolt_per_K": {"300 K": 58, "600 K": 108, "900 K": 156}, "with_a_coefficient_of_at_least_100_microvolt_per_K": {"highest_power_factor_over_relaxation_time_1e10_W_per_m_K2_s": {"300 K": 10}, "doping_at_that_power_factor_per_cm3": {"300 K": 2e+20}, "seebeck_coefficient_at_that_power_factor_microvolt_per_K": {"300 K": 101}}, "gap_of_these_bands_eV": 1.06}, "structure": {"cell": {"a": 11.773, "b": 4.202, "c": 4.236}, "sites": [["Pb", "4c", 0.1254, 0.25, 0.137], ["S", "4c", 0.3566, 0.25, 0.0793]], "relaxed_in": "r²SCAN+rVV10", "starting_structure": "a calculated one from the Materials Project"}, "ground_state": {"method": "r²SCAN+rVV10", "program": "dft", "energy_above_hull_meV_per_atom": 14, "magnetic_order": "none"}, "notes_on_the_results": {"notes": ["The undoped crystal's own electrons and holes change the coefficient by 10 μV/K or more up to 10¹⁸ per cm³ at 900 K, and the second set's often at heavier doping and lower temperature too. Those values hang on the gap, and on giving electrons and holes the same relaxation time. r²SCAN usually makes a gap too narrow. HSE06 gives these bands a gap of 1.31 eV.", "The bands have a gap of 1.06 eV, against a gap of 1.47 eV without spin–orbit coupling.", "Within 0.3 eV of their top, the valence bands have maxima at a point near k = (0, 0, 0.39) (2 valleys), at a point near k = (0, 0.38, 0) (2 valleys, 0.10 eV lower) and at a point near k = (0, 0.24, 0.25) (4 valleys, 0.23 eV lower). Here k is in the reciprocal axes of the conventional cell. Valleys with a barrier of under 15 meV between them count as one. Where two bands cross, the interpolation can make the crossing look like a valley.", "The sums count the calculated bands' states within 1.2 eV of the band edges, with BoltzTraP2's limit on the Fermi function's argument (fd._FD_XMAX) set to 60. For the second set, our script finds the mean squared velocity at each energy in bins of 0.005 meV, on up to eight randomly shifted k-meshes.", "BoltzTraP2 interpolated the bands from 2,082 k-points that symmetry leaves distinct, and misses further points near the edges by about 1 meV. The crystal's lattice planes lie up to 11.8 Å apart, so each k-point near a band edge was put on a line of 16 across the zone, at right angles to those planes. As a check, the sums were repeated with lines of half as many, and with a Fourier series that is smoother from one line to the next, each time with other random shifts. That changes the given tables of Seebeck coefficients and conductivities by 2% or less, with a coefficient's size taken as at least 86 μV/K and at most 500.", "The undoped values hang on the gap, and the coefficient above all on the assumption that electrons and holes have the same relaxation time. At 600 K they hold only for a perfect crystal, since a real one's defects can outnumber so few carriers. At 300 K so few carriers cross the gap that they aren't given.", "The highest power factor is sought among the dopings of 10¹⁷ to 10²¹ per cm³ that give the coefficient the carriers' own sign, and leave the Fermi level within 0.5 eV of the gap. At 300, 600 and 900 K it is still rising at one of those limits. At 300 K its coefficient is under 100 μV/K in size, so the carriers' own conduction of heat would leave a poor thermoelectric.", "The remaining notes are on the crystal's structure and ground state.", "Started from a learned potential's guess instead, DFT relaxes the crystal into another form, with space group Fm-3m and 26.22 Å³ per atom, which is 14 meV per atom lower.", "The crystal lies 14 meV per atom above another structure of this formula, a measured one (COD 9013402) in space group Fm-3m."]}, "run_times": {"this_property": ["r²SCAN single point, 2 runs (8 atoms): 7 s (50 k-points) and 10 s (196 k-points) on 4 vCPUs (AMD EPYC).", "r²SCAN single point with band energies, 2 runs (8 atoms, 50 k-points): 8 s (bands at 20 k-points) and 15 s (bands at 91 k-points) on 4 vCPUs (AMD EPYC).", "r²SCAN+SOC single point with band energies, 10 runs (8 atoms, 50 k-points): from 11 s (bands at 48 k-points) to 2.6 min (bands at 237 k-points) on 16 vCPUs, summing to 10 min.", "BoltzTraP2, band interpolation and Boltzmann transport, 3 runs (8 atoms, 8 bands): from 25 s (1,084 irreducible k-points) to 63 s (2,082 irreducible k-points) on 4 vCPUs (AMD EPYC), summing to 2.5 min.", "BoltzTraP2, band interpolation and search for valleys (8 atoms, 8 bands, 432 irreducible k-points): 3 s on 4 vCPUs (AMD EPYC).", "Together these used 3.0 vCPU-hours."]}}